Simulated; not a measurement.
{"formula": "Sr6GaN5", "space_group": "P6_3/mcm", "property": "Seebeck coefficient against doping and temperature", "of": {"carriers": "electrons"}, "method": {"name": "Boltzmann equation at a constant relaxation time, on HSE06's bands with spin–orbit coupling, as our own script fitted them to its levels and r²SCAN's", "program": "The DFT code and BoltzTraP2 26.3.1", "known_error": "In our tests on 16 doped crystals with gaps under 1 eV in r²SCAN, it missed 66 measured coefficients by 20 μV/K in the median, and nine in ten by under 70. Our checks add no k-points between the lines that a note describes, so a value can occasionally be off by several times what they show, above all where many bands cross near an edge, as in a supercell."}, "notes": ["Each mass is that of one parabolic band with as many electrons and the same conductivity or Seebeck coefficient. Those are of the electrons alone, and count the undoped crystal's own among them.", "The values without an axis are for grains of all orientations side by side.", "While one sign of carrier conducts, the coefficient depends on how the relaxation time changes with energy, and not on its length. The second set of values has scattering in proportion to the density of states, which in doped crystals missed measurements by more, nearly always falling short, and sometimes had the wrong sign.", "The highest power factor is sought among the dopings of 10¹⁷ to 10²¹ per cm³ that give the coefficient the carriers' own sign, and leave the Fermi level within 0.5 eV of the gap.", "Doping only moves the Fermi level in the static crystal's bands, which is crude at 10²¹ per cm³. Phonon drag and polarons are left out, and whether the crystal can be so doped or so heated isn't calculated."], "caution": "Some of these results are doubtful; see the notes after them.", "values": {"net_doping_per_cm3": [1e+18, 1e+19, 1e+20, 1e+21], "seebeck_coefficient_microvolt_per_K": {"300 K": [-355, -170, -49, null], "600 K": [-447, -254, -95, null], "900 K": [-501, -307, -134, null]}, "seebeck_coefficient_with_scattering_by_density_of_states_microvolt_per_K": {"300 K": [-308, -128, -26, null], "600 K": [-395, -204, -55, null], "900 K": [-445, -252, -84, null]}, "seebeck_coefficient_by_axis_microvolt_per_K": {"a": {"300 K": [-354, -170, -48, null], "600 K": [-446, -252, -93, null], "900 K": [-498, -304, -130, null]}, "c": {"300 K": [-355, -170, -51, null], "600 K": [-449, -256, -97, null], "900 K": [-505, -312, -139, null]}}, "conductivity_over_relaxation_time_1e18_per_ohm_m_s": {"300 K": [0.08, 0.78, 7.0, null], "600 K": [0.075, 0.75, 6.8, null], "900 K": [0.072, 0.71, 6.5, null]}, "conductivity_over_relaxation_time_by_axis_1e18_per_ohm_m_s": {"a": {"300 K": [0.076, 0.74, 6.5, null], "600 K": [0.071, 0.7, 6.3, null], "900 K": [0.067, 0.66, 6.0, null]}, "c": {"300 K": [0.088, 0.86, 8.1, null], "600 K": [0.084, 0.83, 7.8, null], "900 K": [0.082, 0.8, 7.6, null]}}, "undoped_seebeck_coefficient_microvolt_per_K": {"600 K": -897, "900 K": -632}, "undoped_seebeck_coefficient_with_scattering_by_density_of_states_microvolt_per_K": {"600 K": -976, "900 K": -635}, "undoped_seebeck_coefficient_by_axis_microvolt_per_K": {"a": {"600 K": -883, "900 K": -625}, "c": {"600 K": -921, "900 K": -642}}, "undoped_conductivity_over_relaxation_time_1e18_per_ohm_m_s": {"600 K": 8.9e-05, "900 K": 0.008}, "undoped_conductivity_over_relaxation_time_by_axis_1e18_per_ohm_m_s": {"a": {"600 K": 8.4e-05, "900 K": 0.0075}, "c": {"600 K": 9.8e-05, "900 K": 0.009}}, "undoped_carriers_of_each_sign_per_cm3": {"600 K": 1100000000000000.0, "900 K": 1.1e+17}, "fermi_level_above_the_conduction_band_bottom_eV": {"300 K": [-0.04, 0.03, 0.21, null], "600 K": [-0.14, -0.01, 0.2, null], "900 K": [-0.26, -0.07, 0.18, null]}, "conductivity_mass_in_electron_masses": {"300 K": [0.35, 0.36, 0.4, null], "600 K": [0.37, 0.38, 0.41, null], "900 K": [0.4, 0.4, 0.43, null]}, "seebeck_mass_in_electron_masses": {"300 K": [0.34, 0.34, 0.36, null], "600 K": [0.35, 0.35, 0.36, null], "900 K": [0.36, 0.36, 0.37, null]}, "highest_power_factor_over_relaxation_time_1e10_W_per_m_K2_s": {"300 K": 2.4, "600 K": 6.5, "900 K": 12}, "doping_at_that_power_factor_per_cm3": {"300 K": 2e+19, "600 K": 5e+19, "900 K": 1e+20}, "seebeck_coefficient_at_that_power_factor_microvolt_per_K": {"300 K": -129, "600 K": -135, "900 K": -136}, "gap_of_these_bands_eV": 1.17}, "structure": {"cell": {"a": 6.671, "c": 12.989}, "sites": [["Sr", "12k", 0.4077, 0, 0.1241], ["Ga", "2a", 0, 0, 0.25], ["N", "4d", "1/3", "2/3", 0], ["N", "6g", 0.7161, 0, 0.25]], "relaxed_in": "r²SCAN", "starting_structure": "a measured one from the Crystallography Open Database"}, "ground_state": {"method": "r²SCAN", "program": "dft", "energy_above_hull_meV_per_atom": 0, "magnetic_order": "none"}, "notes_on_the_results": {"notes": ["The bands are r²SCAN's, corrected by a fit to HSE06's own levels at 36 k-points. Near the edges the fit misses a point that is left out of it by about 6 meV, on average.", "The bands have a gap of 1.17 eV, against a gap of 0.53 eV in r²SCAN with spin–orbit coupling.", "The sums count the calculated bands' states within 1.2 eV of the band edges, with BoltzTraP2's limit on the Fermi function's argument (fd._FD_XMAX) set to 60. For the second set, our script finds the mean squared velocity at each energy in bins of 0.005 meV, on up to eight randomly shifted k-meshes.", "BoltzTraP2 interpolated the bands from 105 k-points that symmetry leaves distinct, and misses further points near the edges by about 3 meV. The crystal's lattice planes lie up to 13.0 Å apart, so each k-point near a band edge was put on a line of 12 across the zone, at right angles to those planes. As a check, the sums were repeated with lines of half as many, and with a Fourier series that is smoother from one line to the next, each time with other random shifts. That changes the given tables of Seebeck coefficients and conductivities by 4% or less, with a coefficient's size taken as at least 86 μV/K and at most 500.", "The undoped values hang on the gap, and the coefficient above all on the assumption that electrons and holes have the same relaxation time. At 600 K they hold only for a perfect crystal, since a real one's defects can outnumber so few carriers. At 300 K so few carriers cross the gap that they aren't given.", "A null Seebeck coefficient at one doping is where the Fermi level would lie over 0.5 eV beyond the gap, which wasn't calculated.", "The remaining notes are on the crystal's structure and ground state.", "At its size, the gap in r²SCAN is typically 20 to 40% too narrow, by our tests, and can be under half the real one."]}, "run_times": {"this_property": ["r²SCAN+SOC single point with band energies, 5 runs (24 atoms, 75 k-points): from 15 s (bands at 4 k-points) to 69 s (bands at 33 k-points) on 16 vCPUs (AMD EPYC), summing to 2.9 min.", "Gaussian-process model of a hybrid's correction to the bands, 3 runs: 1 to 2 s each on 4 vCPUs (AMD EPYC), summing to 4 s.", "HSE06+SOC single point with band energies, 5 runs (24 atoms, 18 k-points, bands at 6 k-points, light settings): 2.2 to 3.0 min each on 32 vCPUs (AMD EPYC), summing to 13 min.", "r²SCAN+SOC single point with band energies (24 atoms, 75 k-points, bands at 71 k-points): 64 s on 16 vCPUs (AMD EPYC).", "BoltzTraP2, band interpolation and Boltzmann transport, 3 runs (24 atoms, 22 bands): from 12 s to 16 s (both of those: 105 irreducible k-points) on 4 vCPUs (AMD EPYC), summing to 43 s.", "Together these used 8.2 vCPU-hours."]}}